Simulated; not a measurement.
{"formula": "LaAg3Sn2", "space_group": "C2/m", "property": "Mössbauer parameters", "of": {"nucleus": "119Sn"}, "method": {"name": "r²SCAN", "program": "dft", "known_error": "In our tests its isomer shifts missed 27 measured ones by 0.12 mm/s on average, and its splittings were typically a quarter off, and too large for tin(II)."}, "notes": ["The parameters are for atoms at rest. Velocities are for the γ ray of 23.87 keV. The splitting has the sign of eQVzz, for the excited level's tabulated quadrupole moment Q of −132 mb (Stone, IAEA, INDC(NDS)-0833, 2021). A site's number counts its element's sites in the structure's order.", "The isomer shift is against CaSnO₃ or SnO₂, from the density at the nucleus by a straight line that is fitted to the measured shifts of 27 sites. How well it ranks similar crystals hasn't been tested.", "Spin–orbit coupling is left out, which can move the gradients at and beside Sn. In our tests it moved some heavy elements' by next to nothing, and Bi's in Bi₂Se₃ by over half.", "Where the asymmetry is near 1, the signs and Vzz's axis say little."], "values": {"sites": {"Sn1": {"isomer_shift_mm_per_s": 1.97, "quadrupole_splitting_mm_per_s": 1.1, "Vzz_1e21_V_per_m2": -12.0, "asymmetry": 0.83, "Vzz_axis": "at 37° to its shortest bond (to Ag)"}, "Sn2": {"isomer_shift_mm_per_s": 1.91, "quadrupole_splitting_mm_per_s": -1.31, "Vzz_1e21_V_per_m2": 15.8, "asymmetry": 0.15, "Vzz_axis": "towards a neighbouring Sn"}}, "mean_isomer_shift_mm_per_s": 1.94}, "structure": {"cell": {"a": 17.45, "b": 4.664, "c": 7.33, "beta": 111.14}, "sites": [["La", "4i", 0.1267, 0, 0.1795], ["Ag", "4i", 0.0684, 0, 0.6829], ["Ag", "4i", 0.3083, 0, 0.09], ["Ag", "4i", 0.365, 0, 0.497], ["Sn", "4i", 0.2285, 0, 0.6876], ["Sn", "4i", 0.4844, 0, 0.186]], "relaxed_in": "r²SCAN", "starting_structure": "a calculated one from the Alexandria database"}, "ground_state": {"method": "r²SCAN", "program": "dft", "energy_above_hull_meV_per_atom": 35, "magnetic_order": "none"}, "notes_on_the_results": {"notes": ["By Löwdin's projections, Sn1's valence shell holds 1.51 s and 3.23 p electrons, of which the p orbital along the axis of Vzz holds 1.15 electrons, and the two across it 1.04 each on average; Sn2's valence shell holds 1.48 s and 3.16 p electrons, of which the p orbital along the axis of Vzz holds 0.88 electrons, and the two across it 1.14 each on average. These counts move charge from anions to cations, so they compare only between sites with like neighbours, and to about 0.03 electron. In our tests such counts followed large changes of a gradient, but not always those of about 10%. In a few test crystals an s electron was worth about +3.6 mm/s of shift, and a p electron −0.4."]}, "run_times": {"this_property": ["r²SCAN single point with electric field gradients, 2 runs (12 atoms): 21 s (405 k-points) and 33 s (768 k-points) on 16 vCPUs (AMD EPYC).", "r²SCAN single point (12 atoms, 405 k-points): 28 s on 16 vCPUs (AMD EPYC).", "Together these used 22 vCPU-minutes."]}}